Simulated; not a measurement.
{"formula": "TaMnFeSi", "space_group": "F-43m", "property": "Bader charges", "method": {"name": "r²SCAN, with Bader's analysis of the density", "program": "our DFT code", "known_error": "In our tests on over 100 crystals, our DFT code's and VASP's mean charges of an element differed by 0.01 e in the median, and by about 0.3 e at most, in perchlorates, where our DFT code's match a calculation with all the electrons."}, "notes": ["A Bader charge is not an oxidation state: in a salt it's usually smaller, and in an alloy it also counts how the atoms share the space.", "Our own script averages the atoms' charges, and gives any maximum of the density on a bond between two like atoms of a non-metal or metalloid to those atoms.", "The values leave out spin–orbit coupling.", "The remaining notes are on the crystal's structure and ground state.", "r²SCAN puts the magnetic metals Cr, Fe and Co too low in energy beside many of their compounds, so one that has been made can seem unstable, most of all where that element is among its competing phases.", "In an intermetallic compound, boride, carbide or silicide of a transition metal, the gap in r²SCAN can be too wide as well as too narrow."], "structure": {"cell": {"a": 5.794}, "sites": [["Ta", "4a", 0, 0, 0], ["Mn", "4c", 0.25, 0.25, 0.25], ["Fe", "4d", 0.75, 0.75, 0.75], ["Si", "4b", 0.5, 0.5, 0.5]], "relaxed_in": "r²SCAN", "starting_structure": "a calculated one from the Open Quantum Materials Database"}, "values": {"mean_charges_e": {"Ta": 1.07, "Mn": -0.26, "Fe": -0.53, "Si": -0.28}, "mean_basin_volumes_Å3": {"Ta": 12.5, "Mn": 11.3, "Fe": 11.8, "Si": 13.0}}, "ground_state": {"method": "r²SCAN", "program": "our DFT code", "energy_above_hull_meV_per_atom": 126, "magnetic_order": "none"}, "run_times": {"this_property": ["Our DFT code, r²SCAN single point with Bader charges (4 atoms, 9×9×9 k-mesh): 20 s on 4 vCPUs (AMD EPYC)."]}}